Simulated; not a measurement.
{"material": "amorphous SiO₂/largely crystalline HfO₂ with an oxide layer of 50% Dy and 50% W", "family": "dipole layers between amorphous silica and largely crystalline hafnia", "design": {"dopant": "Dy", "codopant": "W", "share": 50}, "added_cations_1e14_per_cm2": {"Dy": 3.63, "W": 3.63}, "method": "Learned potentials made this structure. NEP89 quenched the two films, and PET-MAD relaxed them, and then, with every mass set to 25 u, melted the middle of the stack at 5000 K, held it at 3200 K for 4.5 ps, cooled it to 1400 K in 9 ps and then to 100 K, and relaxed it. r²SCAN in our DFT code at 500 eV (PAW, Γ point, dipole correction) then relaxed it for up to 12 steps, towards 0.12 eV/Å. Atoms tagged 0 stayed where the potentials put them, and those tagged 2 moved as one body. The undoped stacks' and crystalline oxides' values were calculated beforehand in our DFT code, with the same PAW files. A threshold shift is the vacuum step of a blank, which is the same stack with a layer of HfO₂, less this stack's. The learned potential is poor for open 4f shells, so it melted Y in place of Dy, and only the DFT relaxation tells the two apart. There Dy is trivalent, with its 4f electrons held in the core, so their levels are left out of the gap.", "check_against_measurements": "This method missed its check: for six elements, differences between mean shifts were 0.32 V off, where 0.25 was allowed and predicting no change gives 0.44. That supports a large change's direction, and not its size. The other quantities are unchecked. Measured with Dy alone, in other stacks: about −0.25 V from a 1 nm cap, of which an unknown share reached the interface (Van Elshocht et al., Journal of Vacuum Science and Technology B 27, 209, 2009). No measured shift was compared for W.", "limits": "There is no silicon channel, gate metal or fixed charge, and the layer was put at the interface by hand. The potentials have no explicit long-range electrostatics. PET-MAD's energies favour large dipoles more than r²SCAN's do, so it probably exaggerates differences between layers. The slab's free faces can set its gap. The melt's height is fixed by an assumed volume for each oxide, which the added thickness mostly repeats.", "note": "This is one small glass. Its step scatters from glass to glass by 0.6 to 1.2 V, depending on the layer, so only the mean of many is a prediction. A state's shares are as our DFT code divides it among the atoms, and another division would give other shares.", "caution": "Some of these results are doubtful; see the notes after them.", "zero_of_the_shifts": "The blank only adds HfO₂ to HfO₂, which should shift nothing, yet its vacuum step lies 0.26 ± 0.05 V from that of the stack with no layer, for an unknown cause. So the zero of these shifts is unsure by about that much, and those from the blank were mostly more negative than the measured ones.", "threshold_shift_of_all_cells_V": {"mean": -0.297, "standard_error": 0.073, "cells": 128, "mean_from_the_stack_with_no_layer": -0.032}, "r2SCAN": {"vacuum_step_hafnia_less_silica_eV": -1.126, "slab_gap_eV": 2.921, "highest_filled_state_shares": {"O": 0.94, "Si": 0.0, "Hf": 0.03, "W": 0.0, "Dy": 0.03}, "lowest_empty_state_shares": {"O": 0.4, "Si": 0.01, "Hf": 0.04, "W": 0.54, "Dy": 0.02}, "threshold_shift_V": -0.302, "largest_force_left_eV_per_angstrom": 0.1, "dopants": {"Dy": {"effective_coordination_number": 5.41, "oxygen_bond_angstrom": 2.273, "share_of_its_oxygens_on_Si": 0.32, "share_of_its_oxygens_on_Hf": 0.68}, "W": {"effective_coordination_number": 4.71, "oxygen_bond_angstrom": 1.845, "share_of_its_oxygens_on_Si": 0.24, "share_of_its_oxygens_on_Hf": 0.62}}, "Si_O_Si_bridges": 42, "oxygens_on_one_Si": 12, "O_O_bonds": 0}, "structure_from_the_learned_potentials": {"cell_angstrom": [10.5, 10.5, 30.0], "elements": "O Si Si Si O O O Si O O O Si Si O Si O Si Si Si O Si O O Si O O O Si Si O O O O O Si O O Si O O Si O O O O Si O O Si O O O O Si O Si O O O Si Si O O Si O O O O O O O O O O O O O O O Hf O O O Hf O O O Hf O O Hf O Hf O O O O Hf O O O Hf O O Hf O O Hf Hf Hf O O O Hf O Hf O O O O O Hf Hf Hf Hf O O O Hf Hf O O Hf O O O Hf Hf Hf O Hf O O O O O W O O O W W Dy O O Dy O O O O O O Dy O W O O O O Dy", "tags": "00111100000110111001000110100110001110100111110011010100111110001101111012212111111212121221211121122221122121122121221212122111122212221121222111111111111111111111111111", "positions_angstrom": [[3.377, 3.662, 5.881], [4.443, 4.417, 6.865], [7.235, 6.635, 9.043], [0.801, 2.781, 10.673], [7.626, 7.31, 12.569], [1.353, 5.254, 13.374], [4.053, 10.207, 8.33], [3.452, 9.07, 7.327], [10.32, 10.194, 5.694], [0.429, 7.787, 6.978], [9.6, 4.135, 7.192], [0.376, 8.4, 15.192], [4.799, 0.338, 9.589], [0.727, 4.237, 5.237], [4.562, 9.265, 12.243], [4.375, 9.859, 10.778], [9.865, 7.523, 10.616], [1.226, 7.245, 8.326], [0.24, 4.218, 8.311], [6.343, 2.819, 12.905], [5.361, 7.169, 6.809], [0.87, 9.965, 8.149], [9.397, 2.346, 5.204], [8.19, 8.832, 12.397], [0.751, 1.306, 9.999], [4.699, 8.564, 6.422], [8.234, 1.522, 11.321], [9.644, 3.925, 5.605], [10.428, 0.563, 8.824], [9.65, 8.728, 11.687], [9.019, 10.458, 9.382], [4.219, 6.012, 6.742], [7.773, 5.666, 7.837], [6.551, 6.678, 5.817], [2.655, 9.981, 14.237], [4.115, 1.765, 9.82], [10.292, 3.706, 9.768], [0.819, 9.331, 6.649], [5.302, 10.371, 13.16], [2.749, 7.837, 8.164], [1.814, 3.294, 6.084], [8.6, 7.361, 9.585], [2.9, 1.101, 14.12], [10.275, 7.252, 14.19], [5.888, 5.37, 12.832], [5.234, 3.949, 12.438], [6.019, 4.172, 6.472], [0.948, 5.666, 8.422], [7.756, 0.345, 10.345], [6.405, 0.575, 9.447], [9.992, 1.498, 7.571], [8.193, 9.55, 13.809], [1.41, 1.772, 5.673], [3.795, 3.322, 9.837], [2.364, 9.515, 6.198], [7.235, 5.285, 6.327], [3.999, 3.382, 13.331], [2.292, 3.441, 10.49], [0.67, 7.816, 9.738], [10.481, 5.987, 13.154], [6.284, 6.658, 11.932], [4.112, 3.984, 8.389], [5.928, 7.349, 8.337], [10.37, 1.303, 5.99], [6.584, 6.098, 10.438], [0.354, 2.749, 12.241], [1.483, 3.366, 7.682], [7.289, 9.57, 11.272], [1.095, 9.616, 14.404], [10.13, 6.238, 11.593], [4.808, 4.021, 10.892], [8.346, 4.826, 5.211], [3.485, 9.7, 15.636], [3.35, 5.302, 22.979], [10.349, 0.051, 22.976], [5.085, 7.022, 21.005], [6.849, 7.83, 22.789], [3.608, 9.656, 20.398], [1.35, 3.444, 19.567], [10.372, 7.425, 20.585], [5.134, 1.481, 21.126], [10.4, 0.892, 19.269], [1.514, 7.753, 16.183], [10.35, 3.828, 24.364], [1.28, 8.855, 20.337], [8.598, 2.534, 24.736], [8.642, 1.275, 21.11], [1.599, 1.165, 23.258], [4.579, 2.327, 15.902], [5.099, 7.787, 24.744], [3.35, 3.827, 24.361], [2.739, 7.126, 18.682], [5.101, 1.164, 23.258], [8.988, 8.83, 20.066], [1.58, 1.428, 21.188], [6.827, 1.057, 15.087], [3.348, 2.576, 22.775], [6.129, 7.61, 17.042], [1.671, 6.48, 21.208], [1.603, 4.975, 24.795], [3.349, 0.049, 22.973], [8.6, 6.42, 23.276], [1.599, 2.534, 24.729], [5.167, 4.107, 20.626], [10.322, 2.582, 20.538], [8.6, 10.231, 24.792], [10.35, 5.304, 22.983], [6.96, 7.69, 20.57], [10.349, 9.084, 24.371], [8.476, 0.143, 19.444], [2.373, 9.769, 17.822], [5.1, 2.533, 24.73], [10.342, 2.58, 22.777], [6.732, 3.008, 20.623], [5.1, 4.974, 24.794], [8.575, 5.148, 18.983], [10.341, 7.831, 22.79], [8.597, 7.788, 24.751], [10.224, 6.266, 19.07], [6.848, 2.578, 22.776], [8.338, 0.581, 17.305], [8.599, 1.167, 23.261], [5.102, 0.211, 19.532], [5.102, 6.416, 23.272], [6.851, 3.826, 24.364], [7.13, 6.85, 18.678], [2.055, 4.804, 17.342], [8.684, 3.878, 20.613], [5.087, 1.618, 14.068], [3.35, 9.083, 24.368], [6.852, 5.303, 22.981], [1.601, 10.23, 24.789], [1.783, 0.116, 19.635], [5.098, 10.229, 24.79], [1.597, 7.788, 24.743], [8.601, 4.976, 24.796], [3.469, 0.926, 16.876], [3.186, 7.722, 20.666], [6.85, 9.082, 24.37], [6.66, 9.545, 19.978], [1.6, 6.417, 23.272], [6.85, 0.049, 22.976], [3.347, 7.827, 22.787], [8.498, 6.477, 21.107], [1.719, 1.931, 17.109], [5.134, 7.764, 12.076], [8.213, 5.235, 15.3], [9.046, 5.634, 16.769], [6.809, 6.298, 15.445], [5.28, 0.567, 17.567], [3.068, 8.055, 17.215], [0.898, 3.537, 17.372], [1.809, 3.262, 13.892], [4.268, 7.082, 16.254], [7.025, 9.052, 16.192], [8.645, 2.448, 13.127], [7.629, 3.59, 15.45], [3.12, 9.091, 12.98], [6.86, 1.497, 19.258], [3.374, 1.412, 19.014], [9.167, 5.0, 13.675], [9.72, 3.55, 18.221], [6.656, 2.26, 17.156], [6.974, 3.96, 18.537], [8.31, 10.398, 15.546], [9.673, 9.095, 16.004], [9.384, 1.142, 14.751], [4.752, 8.64, 18.103], [0.385, 3.599, 15.614], [3.328, 3.06, 20.6]]}, "structure_after_r2SCAN": {"cell_angstrom": [10.5, 10.5, 30.0], "elements": "O Si Si Si O O O Si O O O Si Si O Si O Si Si Si O Si O O Si O O O Si Si O O O O O Si O O Si O O Si O O O O Si O O Si O O O O Si O Si O O O Si Si O O Si O O O O O O O O O O O O O O O Hf O O O Hf O O O Hf O O Hf O Hf O O O O Hf O O O Hf O O Hf O O Hf Hf Hf O O O Hf O Hf O O O O O Hf Hf Hf Hf O O O Hf Hf O O Hf O O O Hf Hf Hf O Hf O O O O O W O O O W W Dy O O Dy O O O O O O Dy O W O O O O Dy", "tags": "00111100000110111001000110100110001110100111110011010100111110001101111012212111111212121221211121122221122121122121221212122111122212221121222111111111111111111111111111", "positions_angstrom": [[3.377, 3.662, 5.881], [4.443, 4.417, 6.865], [7.225, 6.62, 9.042], [0.792, 2.766, 10.677], [7.59, 7.231, 12.52], [1.324, 5.167, 13.343], [4.053, 10.207, 8.33], [3.452, 9.07, 7.327], [10.32, 10.194, 5.694], [0.429, 7.787, 6.978], [9.6, 4.135, 7.192], [0.289, 8.218, 15.121], [4.819, 0.347, 9.569], [0.727, 4.237, 5.237], [4.532, 9.201, 12.184], [4.432, 9.839, 10.737], [9.869, 7.483, 10.594], [1.226, 7.245, 8.326], [0.24, 4.218, 8.311], [6.315, 2.779, 12.839], [5.361, 7.169, 6.809], [0.87, 9.965, 8.149], [9.397, 2.346, 5.204], [8.159, 8.747, 12.331], [0.751, 1.293, 10.001], [4.699, 8.564, 6.422], [8.237, 1.439, 11.371], [9.644, 3.925, 5.605], [10.428, 0.563, 8.824], [9.645, 8.66, 11.687], [9.023, 10.448, 9.373], [4.219, 6.012, 6.742], [7.773, 5.666, 7.837], [6.551, 6.678, 5.817], [2.577, 9.814, 14.147], [4.104, 1.753, 9.82], [10.284, 3.686, 9.762], [0.819, 9.331, 6.649], [5.258, 10.256, 13.165], [2.749, 7.837, 8.164], [1.814, 3.294, 6.084], [8.59, 7.339, 9.584], [2.847, 0.946, 14.231], [10.109, 7.053, 14.176], [5.801, 5.324, 12.821], [5.186, 3.892, 12.407], [6.019, 4.172, 6.472], [0.948, 5.666, 8.422], [7.76, 0.315, 10.34], [6.42, 0.601, 9.439], [9.992, 1.498, 7.571], [8.156, 9.464, 13.739], [1.41, 1.772, 5.673], [3.774, 3.31, 9.821], [2.364, 9.515, 6.198], [7.235, 5.285, 6.327], [3.944, 3.256, 13.251], [2.276, 3.431, 10.466], [0.668, 7.823, 9.728], [10.429, 5.842, 13.077], [6.238, 6.586, 11.904], [4.112, 3.984, 8.389], [5.928, 7.349, 8.337], [10.37, 1.303, 5.99], [6.566, 6.039, 10.412], [0.368, 2.691, 12.25], [1.483, 3.366, 7.682], [7.282, 9.497, 11.2], [1.026, 9.388, 14.282], [10.147, 6.173, 11.522], [4.787, 4.012, 10.863], [8.346, 4.826, 5.211], [3.417, 9.429, 15.507], [3.226, 5.139, 22.794], [10.225, -0.112, 22.791], [4.965, 6.875, 20.821], [6.725, 7.666, 22.604], [3.488, 9.514, 20.203], [1.233, 3.253, 19.334], [10.261, 7.278, 20.417], [4.996, 1.326, 20.93], [10.281, 0.727, 19.089], [1.429, 7.543, 16.071], [10.226, 3.665, 24.18], [1.157, 8.709, 20.157], [8.474, 2.371, 24.551], [8.535, 1.115, 20.935], [1.475, 1.001, 23.074], [4.571, 2.247, 15.793], [4.975, 7.623, 24.559], [3.226, 3.663, 24.176], [2.666, 6.969, 18.529], [4.977, 1.0, 23.074], [8.852, 8.661, 19.884], [1.463, 1.271, 20.994], [6.896, 1.057, 14.925], [3.224, 2.412, 22.59], [6.062, 7.502, 16.865], [1.555, 6.335, 21.033], [1.479, 4.811, 24.61], [3.225, -0.115, 22.788], [8.476, 6.257, 23.091], [1.475, 2.371, 24.544], [5.039, 3.953, 20.491], [10.2, 2.408, 20.355], [8.476, 10.068, 24.608], [10.226, 5.141, 22.798], [6.836, 7.542, 20.389], [10.225, 8.92, 24.186], [8.348, -0.018, 19.29], [2.269, 9.62, 17.63], [4.976, 2.37, 24.546], [10.218, 2.416, 22.593], [6.605, 2.861, 20.456], [4.976, 4.81, 24.609], [8.466, 5.016, 18.861], [10.217, 7.668, 22.605], [8.473, 7.624, 24.566], [10.14, 6.085, 18.932], [6.724, 2.414, 22.591], [8.27, 0.479, 17.2], [8.475, 1.004, 23.076], [4.983, 0.053, 19.316], [4.978, 6.252, 23.087], [6.727, 3.663, 24.179], [7.015, 6.721, 18.497], [1.91, 4.705, 17.132], [8.575, 3.71, 20.47], [5.103, 1.542, 13.991], [3.226, 8.919, 24.183], [6.728, 5.139, 22.796], [1.477, 10.066, 24.605], [1.664, -0.048, 19.429], [4.974, 10.066, 24.606], [1.473, 7.624, 24.558], [8.477, 4.812, 24.612], [3.373, 0.78, 16.649], [3.072, 7.583, 20.498], [6.726, 8.918, 24.185], [6.536, 9.405, 19.832], [1.476, 6.254, 23.088], [6.726, -0.114, 22.791], [3.223, 7.664, 22.602], [8.371, 6.311, 20.916], [1.662, 1.868, 16.843], [5.093, 7.7, 12.028], [8.22, 5.204, 15.168], [9.001, 5.584, 16.665], [6.811, 6.263, 15.269], [5.185, 0.423, 17.349], [3.009, 7.886, 17.052], [0.778, 3.422, 17.237], [1.761, 3.186, 13.924], [4.211, 6.882, 16.128], [6.955, 8.985, 16.073], [8.61, 2.354, 13.205], [7.586, 3.58, 15.366], [3.039, 9.06, 12.808], [6.736, 1.346, 19.089], [3.259, 1.258, 18.787], [9.121, 4.838, 13.508], [9.575, 3.409, 18.067], [6.578, 2.164, 17.019], [6.85, 3.837, 18.433], [8.307, 10.287, 15.464], [9.621, 8.954, 15.951], [9.46, 0.974, 14.719], [4.669, 8.522, 17.928], [0.163, 3.518, 15.489], [3.222, 2.857, 20.414]]}, "notes_on_the_results": {"known_limit": "Where our DFT code holds a lanthanide's 4f shell in the core, it uses pslibrary's PAW files with an added f projector. That projector was set by agreement with VASP, so a repeat in VASP isn't wholly independent. "}, "run_times": ["melt and quench of 2 cells with the learned potential PET-MAD, 64 runs (170 atoms): 2,054 to 5,430 s each on 4 vCPUs (AMD EPYC, Intel Xeon).", "r²SCAN relaxation in our DFT code, 128 runs (170 atoms): 115 to 960 s each on 16 vCPUs (AMD EPYC, Intel Xeon).", "HSE06 single point in our DFT code, 4 runs (170 atoms): 704 to 1,156 s each on 16 vCPUs (AMD EPYC, Intel Xeon)."]}